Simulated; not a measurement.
{"formula": "CdS", "space_group": "P6_3mc", "property": "point defect", "of": {"defect": "Co on Cd's site"}, "method": {"name": "r²SCAN+rVV10 supercell at one k-point, searched from several starting structures in PBEsol, corrected for its size, and set against HSE06's band edges, with the energies of the states that are stable or nearly so from a larger supercell of 96 atoms", "program": "VASP 6.6.1, with our DFT code for the band edges and the permittivity, and pydefect 0.10.1 for the correction", "known_error": "Twenty-nine levels of Ti to Cu, nearly all in tetrahedral semiconductors, were 0.2 eV from measured ones on average, but both in gaps of over 3.5 eV were 0.8 too high; formation energies were 0.5 eV off for Schottky and Frenkel pairs, nearly all in halides, and a like calculation of neutral oxygen vacancies was 0.8 eV off; those tests had no larger supercell."}, "notes": ["Charges from +3 to −1 were calculated, in a supercell of 48 atoms whose images lie 10.7 Å apart. There, at one mean-value k-point, away from Γ, VASP relaxed 25 defect structures with PBEsol, and then, with r²SCAN+rVV10, the best at each charge that the defect held. A relaxation stops, often at its first step in the second functional, once it is predicted to gain under 4 meV more in the first or 8 meV in the second, and that gain is counted. One that runs out of steps may have up to 50 meV left. The size correction (after Kumagai and Oba) uses a static permittivity of 8.5 to 9.1 by axis.", "Where Co has a partly filled d or f shell, its levels are less sure, since r²SCAN misplaces such a shell.", "The remaining notes are on the crystal's structure and ground state.", "The gap in r²SCAN+rVV10 is typically 20 to 30% too narrow, by our tests."], "caution": "Some of these results are doubtful; see the notes after them.", "structure": {"cell": {"a": 4.145, "c": 6.733}, "sites": [["Cd", "2b", "1/3", "2/3", 0], ["S", "2b", "1/3", "2/3", 0.377]], "relaxed_in": "r²SCAN+rVV10", "starting_structure": "a measured one from the Crystallography Open Database"}, "values": {"host_band_gap_eV": 2.23, "stable_charges": [1, 0], "transition_levels": [{"charges": "+1/0", "above_valence_band_eV": 0.22, "below_conduction_band_eV": 2.01}], "formation_energy_with_fermi_level_at_valence_band_top_eV": {"+1": -0.02, "0": 0.2, "-1": 2.79}, "formation_energy_with_fermi_level_in_mid_gap_eV": 0.2, "growth_for_these_energies": {"favours_the_defect": "most", "chemical_potentials_from_elements_at_0_K_eV": {"Co": 0.0, "Cd": -0.58}, "in_equilibrium_with": ["solid CoS from our own calculations"]}, "unpaired_electrons": {"+1": 4, "0": 3}, "capture_of_a_carrier": {"charge_before": 1, "captures": "electron", "zero_phonon_line_eV": 2.01, "relaxation_energy_eV": 0.26, "mean_phonon_energy_meV": 36, "huang_rhys_factor": 7.2, "classical_barrier_to_nonradiative_capture_eV": 2.93, "emission_peak_if_radiative_eV": 1.75, "emission_width_at_300_K_eV": 0.29}}, "ground_state": {"method": "r²SCAN+rVV10", "program": "our DFT code", "energy_above_hull_meV_per_atom": 0, "magnetic_order": "none"}, "notes_on_the_results": {"notes": ["Aligned by the mean electrostatic potential, HSE06's valence-band top lies 0.37 eV below r²SCAN+rVV10's, and its conduction-band bottom 0.26 eV above r²SCAN+rVV10's, whose gap is 1.60 eV with the supercell's settings. Unless it is said below, a deep level stays put while those edges move, so its depth changes by that edge's shift.", "With r²SCAN+rVV10, VASP also relaxed the states that are stable or nearly so in a larger supercell, of 96 atoms whose images lie 13.5 Å apart, and corrected them likewise. That changed their energies by −0.02 eV at +1 and −0.02 eV at 0. The results include those changes, while the structures, the relaxation that follows a capture and any other state's energy are the first cell's. Counting from the valence-band top, the first cell alone gave (+1/0) at 0.22 eV.", "No negative state was found to be stable in the gap (though the crossing (0/−1) lies only 0.37 eV inside the conduction band).", "At a charge of +1, with four unpaired electrons and 76% of the atoms' spin on one Co, it has 4 S at 2.26 Å, where Cd had 4 S at 2.53 Å. At a charge of 0, with three unpaired electrons and 90% of the atoms' spin on one Co, it has 4 S at 2.31 Å, where Cd had 4 S at 2.53 Å.", "At a charge of +1 the defect can capture an electron from the conduction-band bottom, which frees 2.01 eV. The atoms then move, by 1.2 amu^½ Å in mass-weighted distance, and give 0.26 eV to phonons, so the emission peaks at 1.75 eV. Of that relaxation, 0.11 eV is the correction for the cell's size, mostly for the ions' polarisation beyond it. The motion and its forces are only those within the cell. By the forces that set off that motion, the phonons' mean energy is 36 meV, and so the Huang–Rhys factor is 7.2. That makes the band 0.23 eV wide at half its height in the cold, and 0.29 eV at 300 K. The two states' parabolas cross 2.9 eV up, which is the classical barrier to capture without light. Any error in HSE06's gap passes into these energies. Stiff modes rule the phonons' mean energy, so the Huang–Rhys factor is a lower bound. This isn't the light of a transition within Co's own d or f shells, which wasn't calculated. In our tests in GaN, this method's emission peaks were 0.15 to 0.9 eV too low.", "These numbers aren't settled, and are only for information. With the Fermi level at the valence-band top, the formation energy came out at 0.68 eV at a charge of +2.", "With the Fermi level at the valence-band top, the formation energy is 1.17 eV at a charge of +3. By these runs that charge is never stable, and in a larger cell the defect may not keep it.", "With the Fermi level less than 0.02 eV above the valence-band top its energy is below zero, so it would form until it had pushed the Fermi level back.", "The level (+1/0) lies inside r²SCAN's own valence band, and would leave the gap if it moved with that edge to HSE06's. Places off the site weren't searched at a charge of +1, and so small an ion may lie lower at one. Only the nearest neighbours are listed, so longer bonds may be left out."]}, "run_times": {"this_property": ["Our DFT code, r²SCAN single point, 2 runs (4 atoms): 6 s (144 k-points) and 8 s (486 k-points) on 4 vCPUs (AMD EPYC).", "Our DFT code, r²SCAN single point with band energies, 3 runs (4 atoms): from 5 s (144 k-points, bands at 3 k-points) to 6 s (245 k-points, bands at 4 k-points) on 4 vCPUs (AMD EPYC), summing to 17 s.", "Our DFT code, HSE06 single point (4 atoms, 144 k-points): 10 s on 16 vCPUs (AMD EPYC).", "Our DFT code, r²SCAN DFPT Γ-point phonons, permittivity and Born charges with their ground state (4 atoms, 196 k-points, 600-point k-mesh for the density and further k-points of its own for the field's response): 61 s on 4 vCPUs (AMD EPYC).", "pydefect, finite-size charge corrections, 30 runs: 2 to 4 s each on 4 vCPUs (Intel Xeon), summing to 67 s.", "Its runs, timed or not, include those on the perfect crystal, and any on an element, but not those behind its hull of competing phases."]}}